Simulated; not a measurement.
{"material": "amorphous Nb₅₁Ti₄₉ oxide", "nominal_atomic_percent": {"Nb": 15.67, "O": 69.28, "Ti": 15.05}, "how_its_cells_were_made": "The learned potential PET-MAD-S 1.6 cooled 6 melts of about 102 atoms (starting temperature 3200 to 3800 K) at 71 to 83 K/ps, with its pressure corrected to DFT's, to 45% of their starting temperature, and then to 300 K in a few ps. VASP, in r²SCAN+rVV10 without spin, then relaxed each glass's atoms and volume at 0 K. Springs kept the hot anions from pairing. So fast a quench leaves more disorder than a real glass has, and the composition may really crystallise or unmix.", "cell": "Number 4 of 6. One cell's values scatter about the glass's.", "atoms_in_the_cell": {"Nb": 16, "O": 72, "Ti": 16}, "structure": {"method": "A learned potential's quench, last relaxed in r²SCAN+rVV10 by our DFT code.", "cubic_cell_side_angstrom": 10.984, "positions_angstrom": {"Nb": [[0.98, 5.39, 3.16], [4.36, 5.52, 8.81], [8.1, 9.53, 1.59], [3.38, 4.15, 1.03], [8.14, 9.7, 4.68], [10.47, 7.33, 5.13], [0.27, 10.8, 4.53], [0.95, 1.29, 1.56], [1.66, 3.53, 7.33], [4.76, 8.16, 2.11], [1.68, 0.35, 9.09], [7.2, 2.28, 4.75], [4.56, 0.8, 2.61], [7.28, 7.14, 6.68], [9.63, 6.88, 0.61], [9.25, 0.95, 7.57]], "O": [[5.38, 4.01, 8.41], [8.55, 10.72, 2.97], [5.25, 1.37, 0.86], [10.94, 7.17, 7.0], [6.09, 9.98, 9.47], [4.3, 1.4, 4.43], [9.15, 6.45, 4.17], [1.87, 9.38, 9.12], [0.33, 2.78, 6.12], [2.93, 4.97, 7.58], [9.77, 0.25, 5.65], [7.83, 2.24, 6.99], [0.01, 0.35, 8.16], [8.33, 8.17, 10.74], [8.06, 10.97, 0.38], [4.58, 9.14, 7.65], [8.93, 3.02, 4.67], [1.3, 8.46, 0.41], [7.25, 0.41, 5.11], [4.23, 3.1, 2.61], [2.59, 10.76, 7.38], [3.02, 7.45, 6.1], [6.59, 9.06, 5.92], [1.78, 0.65, 5.09], [0.38, 5.37, 5.0], [5.27, 0.69, 7.06], [7.5, 8.53, 3.33], [1.67, 2.36, 8.68], [1.02, 7.37, 3.75], [3.74, 9.95, 5.19], [6.98, 4.28, 3.22], [3.19, 7.37, 8.91], [4.33, 7.58, 3.98], [5.86, 3.08, 5.7], [6.32, 8.81, 0.95], [0.07, 1.61, 3.44], [1.15, 0.32, 10.92], [3.53, 0.95, 9.54], [1.85, 3.61, 3.97], [1.95, 2.85, 1.01], [7.16, 8.17, 8.24], [0.58, 10.41, 2.54], [2.68, 5.41, 2.18], [3.24, 4.87, 10.26], [3.98, 9.79, 10.98], [6.24, 1.6, 9.3], [8.4, 5.97, 1.54], [4.03, 4.94, 4.84], [1.16, 9.21, 5.42], [10.06, 9.09, 4.2], [5.64, 6.68, 9.83], [5.26, 4.27, 0.7], [10.65, 4.21, 2.75], [2.78, 0.73, 2.23], [5.94, 6.67, 2.35], [9.83, 8.64, 1.59], [0.23, 6.52, 1.63], [3.82, 7.31, 0.78], [5.11, 10.05, 2.76], [3.09, 2.57, 6.26], [5.39, 6.46, 7.17], [10.24, 1.83, 0.91], [0.14, 4.53, 8.0], [6.47, 1.77, 3.02], [9.16, 1.88, 9.23], [8.1, 10.6, 7.79], [6.53, 6.45, 4.98], [2.71, 8.83, 2.65], [8.46, 5.82, 7.3], [8.81, 8.23, 5.99], [10.06, 6.23, 9.9], [7.7, 3.0, 0.68]], "Ti": [[6.31, 3.26, 1.78], [6.59, 8.21, 10.06], [6.18, 10.03, 7.51], [10.73, 3.17, 4.41], [3.55, 3.24, 4.46], [5.03, 0.42, 10.26], [3.49, 0.62, 6.0], [7.39, 6.07, 3.25], [2.9, 8.74, 7.56], [10.14, 5.96, 8.1], [2.74, 8.62, 4.55], [2.92, 8.44, 10.51], [8.7, 1.68, 10.97], [4.58, 6.47, 5.46], [6.09, 2.39, 7.71], [0.88, 8.57, 2.1]]}}, "density": {"method": "The volume that VASP's r²SCAN+rVV10 gave after the learned potential's quench.", "known_error": "It was 4% from the measured density (root mean square) in 45 oxide glasses and dense films.", "g_per_cm3": 4.27}, "thermal_conductivity": {"method": "Calculated by the harmonic theory of Allen and Feldman, in r²SCAN+rVV10 without spin, by our plane-wave PAW DFT code. That relaxed the cell's atoms again at its volume, to 0.003 eV/Å, and found its force constants by perturbation theory, at 500 eV and Γ. They were interpolated to 4×4×4 wavevectors, with the long-ranged forces of the Born charges. A mode's diffusivity sums its couplings to the others by the heat flux, and we gave that sum's delta function a Gaussian's standard deviation of 1.1 meV, which is four spacings of the lower half of the modes. The modes have Bose–Einstein statistics, and the structure is frozen at every temperature. Anharmonicity, the long free paths of sound waves, any electrons' heat and a film's interfaces are left out.", "known_error": "It usually reads low, and it failed its check on films. For about 55 bulk oxide glasses at room temperature, it gave a median 0.8 of the measured value, and 0.65 to 1.1 for eight in ten. About a quarter of those were measured as diffusivities, which we multiplied by our own heat capacities. For 19 oxide and nitride films the median was 0.8 too, but that range was 0.5 to 1.6, and it predicted the changes between one laboratory's films no better than assuming none. In–Zn and In–Ga–Zn oxides read 0.45 to 0.75, and no oxide of Hf or Zr could be checked. Other temperatures are nearly unchecked, and the cold values can be much lower still, as Si₃N₄'s was at 100 K.", "cautions": ["Some of these results are doubtful; see the notes after them."], "at_300_k_w_per_m_k": 1.01, "along_x_y_and_z_at_300_k_w_per_m_k": [1.03, 0.938, 1.04], "by_temperature_w_per_m_k": {"100 K": 0.492, "150 K": 0.689, "200 K": 0.83, "250 K": 0.931, "300 K": 1.01, "400 K": 1.1, "500 K": 1.16, "600 K": 1.19}, "notes_on_the_results": {"cautions": ["In this cell, some interpolated modes away from Γ are imaginary, and are left out."]}}, "dielectric_response": {"method": "Perturbation theory in r²SCAN+rVV10 by our DFT code, on a shifted 2×2×2 mesh, with the ions' part from the harmonic modes at Γ. One soft mode can dominate that part in a cell.", "known_error": "These weren't themselves checked against measurements. In 356 oxide cells both constants were a median 2% above those of a method in VASP, whose static constant erred by about 25% against measured oxides. That one was 1.6 to 1.8 times too high for five of nine films with much La or Zr, and only 0.4 to 0.6 of the four highest measured constants, those of Nb₂O₅, SrTa₂O₆, LaLuO₃ and a bismuth borate.", "electronic_dielectric_constant": 5.21, "static_dielectric_constant": 33.3, "mean_born_charges_e": {"Nb": 6.58, "O": -2.66, "Ti": 5.41}}, "run_times": ["r²SCAN+rVV10 relaxation, perturbation theory with a field and Allen–Feldman sums in our DFT code (104 atoms): 815 s on 16 vCPUs (Intel Xeon)."]}